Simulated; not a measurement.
{"material": "amorphous SiO₂/largely crystalline HfO₂ with an oxide layer of 50% La and 50% Ta", "family": "dipole layers between amorphous silica and largely crystalline hafnia", "design": {"dopant": "La", "codopant": "Ta", "share": 50}, "added_cations_1e14_per_cm2": {"La": 3.63, "Ta": 3.63}, "method": "Learned potentials made this structure. NEP89 quenched the two films, and PET-MAD relaxed them, and then, with every mass set to 25 u, melted the middle of the stack at 5000 K, held it at 3200 K for 4.5 ps, cooled it to 1400 K in 9 ps and then to 100 K, and relaxed it. r²SCAN at 500 eV (PAW, Γ point, dipole correction) then relaxed it for up to 12 steps, towards 0.12 eV/Å. Atoms tagged 0 stayed where the potentials put them, and those tagged 2 moved as one body. The undoped stacks' and crystalline oxides' values were calculated beforehand in the DFT code, with the same PAW files. A threshold shift is the vacuum step of a blank, which is the same stack with a layer of HfO₂, less this stack's.", "check_against_measurements": "This method missed its check: for six elements, differences between mean shifts were 0.32 V off, where 0.25 was allowed and predicting no change gives 0.44. That supports a large change's direction, and not its size. The other quantities are unchecked.", "limits": "There is no silicon channel, gate metal or fixed charge, and the layer was put at the interface by hand. The potentials have no explicit long-range electrostatics. PET-MAD's energies favour large dipoles more than r²SCAN's do, so it probably exaggerates differences between layers. The slab's free faces can set its gap. The melt's height is fixed by an assumed volume for each oxide, which the added thickness mostly repeats.", "note": "This is one small glass. Its step scatters from glass to glass by 0.6 to 1.2 V, depending on the layer, so only the mean of many is a prediction. A state's shares are as the DFT code divides it among the atoms, and another division would give other shares.", "zero_of_the_shifts": "The blank only adds HfO₂ to HfO₂, which should shift nothing, yet its vacuum step lies 0.26 ± 0.05 V from that of the stack with no layer, for an unknown cause. So the zero of these shifts is unsure by about that much, and those from the blank were mostly more negative than the measured ones.", "threshold_shift_of_all_cells_V": {"mean": -0.384, "standard_error": 0.066, "cells": 128, "mean_from_the_stack_with_no_layer": -0.119}, "r2SCAN": {"vacuum_step_hafnia_less_silica_eV": -0.798, "slab_gap_eV": 3.563, "highest_filled_state_shares": {"O": 0.96, "Si": 0.0, "Hf": 0.04, "La": 0.0, "Ta": 0.0}, "lowest_empty_state_shares": {"O": 0.4, "Si": 0.0, "Hf": 0.39, "La": 0.07, "Ta": 0.14}, "threshold_shift_V": -1.146, "largest_force_left_eV_per_angstrom": 0.045, "dopants": {"La": {"effective_coordination_number": 5.46, "oxygen_bond_angstrom": 2.446, "share_of_its_oxygens_on_Si": 0.3, "share_of_its_oxygens_on_Hf": 0.8}, "Ta": {"effective_coordination_number": 4.99, "oxygen_bond_angstrom": 1.937, "share_of_its_oxygens_on_Si": 0.1, "share_of_its_oxygens_on_Hf": 0.86}}, "Si_O_Si_bridges": 43, "oxygens_on_one_Si": 10, "O_O_bonds": 0}, "structure_from_the_learned_potentials": {"cell_angstrom": [10.5, 10.5, 30.0], "elements": "O O O O O Si Si O Si Si Si Si O O O O O O Si O O O Si O Si Si O Si Si O O O O O O Si O O O O Si O O O O Si Si Si O O O Si Si Si O O O O O O O Si O O O Si O O Si Si O O Hf Hf O Hf Hf O Hf O O O O O Hf O O O O Hf O O Hf Hf Hf Hf Hf O Hf O O Hf Hf O O O O O O O O Hf O O Hf O Hf O O O O O Hf O O Hf O O O O O Hf O O O O Hf O Hf O O O Hf O O O O La O O O O O O O Ta O La Ta O O Ta La O La O O Ta", "tags": "111000101010110100111100010011000101110011101011010100111101110001110000212121122211121111122121111122212111222222222221211111122122211121121222111111111111111111111111", "positions_angstrom": [[7.318, 0.787, 9.783], [1.053, 7.974, 9.622], [7.803, 7.423, 12.405], [3.056, 2.138, 5.432], [9.836, 2.84, 7.725], [6.588, 8.017, 8.682], [8.682, 3.666, 15.027], [6.633, 6.939, 7.478], [2.648, 8.207, 9.409], [5.746, 5.693, 6.99], [7.049, 4.06, 12.364], [9.728, 3.36, 6.171], [9.151, 9.713, 10.629], [1.498, 1.322, 14.618], [7.892, 8.933, 8.527], [2.831, 1.204, 11.376], [4.562, 0.267, 6.6], [6.863, 2.815, 7.665], [7.778, 6.667, 10.998], [1.036, 2.793, 12.383], [7.174, 2.518, 11.867], [6.547, 7.3, 10.12], [1.737, 2.535, 6.266], [1.404, 1.349, 7.342], [3.181, 6.99, 6.845], [0.203, 6.594, 9.924], [0.522, 5.616, 8.674], [4.098, 9.515, 7.466], [9.784, 9.725, 12.092], [3.655, 9.63, 12.875], [2.936, 9.624, 8.618], [5.341, 8.984, 8.356], [10.031, 4.957, 6.296], [0.482, 0.313, 12.091], [1.696, 6.51, 6.444], [1.232, 1.536, 11.353], [3.42, 8.095, 10.822], [2.263, 7.315, 13.088], [3.284, 7.019, 8.48], [5.412, 4.876, 8.351], [3.986, 0.641, 12.363], [0.625, 1.724, 9.854], [7.55, 5.062, 11.205], [1.871, 3.975, 7.035], [5.531, 4.514, 12.802], [6.883, 3.196, 6.07], [0.708, 6.931, 12.764], [1.0, 2.806, 14.017], [3.531, 8.483, 6.344], [9.939, 2.768, 14.515], [0.426, 2.668, 5.31], [3.515, 8.078, 12.424], [5.512, 3.273, 8.465], [0.095, 1.511, 8.298], [9.114, 6.824, 10.067], [7.944, 4.166, 13.692], [0.696, 6.044, 11.388], [0.034, 6.268, 14.047], [6.562, 4.777, 5.941], [5.402, 0.588, 11.568], [0.78, 8.462, 15.856], [8.444, 10.226, 9.285], [9.449, 0.382, 8.2], [4.343, 6.039, 6.265], [8.344, 2.953, 5.463], [6.376, 1.624, 10.781], [5.497, 2.708, 9.961], [4.794, 7.307, 13.081], [0.892, 5.282, 7.136], [4.426, 1.811, 6.223], [4.299, 2.592, 7.646], [5.72, 2.302, 5.375], [7.381, 1.767, 24.26], [0.453, 3.369, 20.592], [2.128, 0.624, 24.679], [2.498, 7.818, 16.509], [3.88, 1.774, 24.259], [0.715, 3.739, 18.654], [0.41, 9.737, 19.75], [2.125, 5.878, 24.687], [0.377, 3.027, 22.68], [9.128, 8.317, 24.628], [7.564, 4.995, 19.213], [8.77, 7.024, 17.672], [4.817, 9.645, 17.452], [5.632, 0.624, 24.682], [5.649, 9.441, 21.069], [5.571, 4.31, 20.963], [2.038, 4.485, 21.018], [7.344, 10.314, 20.332], [1.395, 6.092, 16.833], [0.375, 5.553, 22.872], [3.875, 7.028, 24.257], [3.854, 8.656, 20.503], [9.128, 9.685, 23.15], [3.34, 1.156, 15.482], [7.312, 3.354, 20.39], [6.177, 8.389, 16.702], [7.954, 1.478, 17.547], [9.179, 4.235, 21.014], [9.125, 5.876, 24.69], [0.377, 1.77, 24.26], [5.629, 9.688, 23.154], [9.188, 9.765, 20.967], [5.627, 5.88, 24.686], [9.962, 1.804, 17.056], [6.357, 2.821, 18.371], [6.578, 0.075, 18.384], [7.38, 0.302, 22.862], [5.627, 3.066, 24.634], [9.128, 3.062, 24.642], [2.127, 9.691, 23.15], [2.124, 8.319, 24.623], [0.377, 8.279, 22.67], [7.378, 7.024, 24.259], [0.377, 0.306, 22.864], [9.127, 4.434, 23.167], [7.387, 3.025, 22.681], [5.624, 8.32, 24.629], [3.975, 6.745, 20.283], [3.878, 8.28, 22.671], [2.091, 9.498, 20.933], [2.828, 4.623, 16.427], [4.623, 4.213, 15.47], [5.99, 1.556, 20.607], [10.054, 6.681, 15.955], [4.018, 4.942, 18.062], [7.382, 8.274, 22.672], [3.877, 5.552, 22.874], [3.505, 9.654, 15.837], [3.881, 0.306, 22.866], [5.628, 4.44, 23.164], [2.129, 3.065, 24.634], [9.029, 4.938, 15.96], [8.345, 1.719, 19.627], [7.813, 0.007, 16.136], [0.376, 7.026, 24.256], [3.478, 2.73, 19.492], [3.837, 4.825, 20.097], [9.126, 0.619, 24.68], [0.214, 7.863, 19.442], [7.38, 5.552, 22.873], [2.125, 4.438, 23.163], [3.879, 3.027, 22.677], [6.45, 6.25, 15.003], [4.198, 1.459, 13.752], [7.399, 8.417, 19.333], [6.981, 8.63, 14.032], [2.456, 2.552, 16.836], [7.665, 2.871, 16.032], [4.677, 1.178, 17.03], [1.398, 0.049, 17.978], [0.701, 1.496, 19.943], [3.542, 6.472, 15.444], [1.888, 3.958, 14.679], [4.959, 5.654, 14.231], [4.13, 10.412, 19.254], [6.602, 4.958, 17.217], [4.877, 1.666, 19.079], [8.723, 8.234, 15.559], [3.527, 8.254, 18.156], [1.047, 1.927, 18.024], [8.893, 6.822, 20.172], [8.774, 10.087, 13.3], [10.06, 10.389, 15.326], [9.222, 10.025, 18.183], [0.01, 8.346, 12.449], [7.949, 8.761, 17.464]]}, "structure_after_r2SCAN": {"cell_angstrom": [10.5, 10.5, 30.0], "elements": "O O O O O Si Si O Si Si Si Si O O O O O O Si O O O Si O Si Si O Si Si O O O O O O Si O O O O Si O O O O Si Si Si O O O Si Si Si O O O O O O O Si O O O Si O O Si Si O O Hf Hf O Hf Hf O Hf O O O O O Hf O O O O Hf O O Hf Hf Hf Hf Hf O Hf O O Hf Hf O O O O O O O O Hf O O Hf O Hf O O O O O Hf O O Hf O O O O O Hf O O O O Hf O Hf O O O Hf O O O O La O O O O O O O Ta O La Ta O O Ta La O La O O Ta", "tags": "111000101010110100111100010011000101110011101011010100111101110001110000212121122211121111122121111122212111222222222221211111122122211121121222111111111111111111111111", "positions_angstrom": [[7.333, 0.795, 9.746], [1.057, 7.992, 9.595], [7.866, 7.358, 12.368], [3.056, 2.138, 5.432], [9.836, 2.84, 7.725], [6.588, 8.017, 8.682], [8.771, 3.696, 14.934], [6.633, 6.939, 7.478], [2.653, 8.211, 9.404], [5.746, 5.693, 6.99], [7.104, 4.051, 12.297], [9.728, 3.36, 6.171], [9.191, 9.719, 10.594], [1.615, 1.376, 14.539], [7.892, 8.933, 8.527], [2.858, 1.174, 11.303], [4.562, 0.267, 6.6], [6.863, 2.815, 7.665], [7.804, 6.633, 10.952], [1.139, 2.845, 12.316], [7.209, 2.492, 11.84], [6.556, 7.29, 10.112], [1.737, 2.535, 6.266], [1.404, 1.349, 7.342], [3.181, 6.99, 6.845], [0.213, 6.614, 9.904], [0.522, 5.616, 8.674], [4.098, 9.515, 7.466], [9.819, 9.753, 12.051], [3.679, 9.648, 12.847], [2.936, 9.624, 8.618], [5.341, 8.984, 8.356], [10.031, 4.957, 6.296], [0.493, 0.369, 12.088], [1.696, 6.51, 6.444], [1.272, 1.56, 11.323], [3.44, 8.105, 10.801], [2.303, 7.33, 13.062], [3.284, 7.019, 8.48], [5.412, 4.876, 8.351], [4.022, 0.64, 12.294], [0.631, 1.739, 9.839], [7.601, 5.02, 11.106], [1.871, 3.975, 7.035], [5.594, 4.514, 12.721], [6.883, 3.196, 6.07], [0.747, 6.962, 12.728], [1.095, 2.853, 13.953], [3.531, 8.483, 6.344], [10.028, 2.803, 14.422], [0.426, 2.668, 5.31], [3.556, 8.093, 12.401], [5.512, 3.273, 8.465], [0.095, 1.511, 8.298], [9.127, 6.841, 10.018], [8.027, 4.19, 13.599], [0.721, 6.071, 11.357], [0.075, 6.283, 13.995], [6.562, 4.777, 5.941], [5.427, 0.548, 11.488], [0.889, 8.47, 15.757], [8.45, 10.224, 9.272], [9.449, 0.382, 8.2], [4.343, 6.039, 6.265], [8.344, 2.953, 5.463], [6.397, 1.62, 10.753], [5.503, 2.71, 9.959], [4.847, 7.326, 13.022], [0.892, 5.282, 7.136], [4.426, 1.811, 6.223], [4.299, 2.592, 7.646], [5.72, 2.302, 5.375], [7.495, 1.721, 24.123], [0.559, 3.348, 20.464], [2.242, 0.577, 24.542], [2.599, 7.842, 16.438], [3.994, 1.728, 24.123], [0.842, 3.727, 18.525], [0.526, 9.728, 19.623], [2.239, 5.831, 24.55], [0.492, 2.981, 22.544], [9.242, 8.27, 24.492], [7.658, 5.037, 19.133], [8.861, 7.028, 17.582], [4.932, 9.671, 17.349], [5.747, 0.577, 24.546], [5.764, 9.422, 20.937], [5.682, 4.287, 20.838], [2.134, 4.466, 20.893], [7.445, 10.317, 20.227], [1.495, 6.122, 16.778], [0.489, 5.506, 22.736], [3.99, 6.981, 24.12], [3.966, 8.649, 20.368], [9.242, 9.638, 23.014], [3.469, 1.183, 15.392], [7.432, 3.359, 20.273], [6.294, 8.451, 16.561], [8.067, 1.502, 17.438], [9.297, 4.224, 20.885], [9.24, 5.829, 24.553], [0.491, 1.724, 24.123], [5.743, 9.642, 23.017], [9.299, 9.721, 20.829], [5.742, 5.833, 24.55], [10.079, 1.804, 16.94], [6.482, 2.842, 18.272], [6.702, 0.095, 18.274], [7.494, 0.256, 22.725], [5.741, 3.019, 24.497], [9.243, 3.016, 24.506], [2.241, 9.644, 23.014], [2.239, 8.272, 24.486], [0.491, 8.232, 22.533], [7.492, 6.978, 24.122], [0.491, 0.259, 22.728], [9.242, 4.388, 23.031], [7.501, 2.978, 22.544], [5.738, 8.273, 24.492], [4.076, 6.733, 20.182], [3.993, 8.233, 22.534], [2.203, 9.481, 20.797], [2.91, 4.638, 16.376], [4.685, 4.212, 15.39], [6.115, 1.551, 20.498], [10.16, 6.696, 15.916], [4.119, 4.946, 17.983], [7.497, 8.228, 22.536], [3.991, 5.505, 22.737], [3.608, 9.683, 15.752], [3.995, 0.259, 22.73], [5.742, 4.393, 23.028], [2.244, 3.018, 24.498], [9.121, 4.96, 15.874], [8.479, 1.729, 19.509], [7.947, 0.035, 16.038], [0.49, 6.98, 24.12], [3.578, 2.723, 19.387], [3.94, 4.819, 20.014], [9.241, 0.572, 24.544], [0.34, 7.858, 19.304], [7.494, 5.505, 22.736], [2.239, 4.391, 23.026], [3.994, 2.981, 22.541], [6.516, 6.238, 14.922], [4.281, 1.506, 13.642], [7.494, 8.431, 19.209], [7.058, 8.607, 13.99], [2.584, 2.56, 16.735], [7.759, 2.895, 15.932], [4.816, 1.201, 16.917], [1.526, 0.033, 17.838], [0.817, 1.479, 19.813], [3.635, 6.492, 15.384], [1.954, 4.025, 14.614], [5.018, 5.646, 14.154], [4.261, 10.435, 19.145], [6.705, 4.985, 17.131], [4.999, 1.688, 18.976], [8.839, 8.253, 15.477], [3.673, 8.263, 18.068], [1.166, 1.913, 17.907], [8.995, 6.854, 20.099], [8.788, 10.1, 13.236], [10.183, 10.397, 15.219], [9.36, 10.019, 18.066], [0.072, 8.39, 12.412], [8.071, 8.788, 17.356]]}, "run_times": ["melt and quench of 2 cells with the learned potential PET-MAD, 64 runs (168 atoms): 2,310 to 6,753 s each on 4 vCPUs (AMD EPYC, Intel Xeon).", "r²SCAN relaxation, 128 runs (168 atoms): 128 to 709 s each on 16 vCPUs (AMD EPYC, Intel Xeon).", "HSE06 single point, 4 runs (168 atoms): 451 to 754 s each on 16 vCPUs (AMD EPYC)."]}